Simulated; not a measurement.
{"formula": "Zr4IrCu3", "space_group": "R-3m", "property": "relaxed structure and formation energy", "method": {"name": "r²SCAN", "program": "dft", "known_error": "On alloys and other crystals with few anions or none in our tests, it missed measured formation enthalpies by 0.05 eV per atom and volumes by 1.5% on average. Its competing phases and elements may have used any of our builds. Put on one zero, their energies agreed within 0.13 meV per atom in nine of ten, but about one magnetic run in fifty ended in another state."}, "notes": ["A learned potential took the relaxation's first steps, and DFT finished it. No distortion of lower symmetry was looked for, except any that an order of spins or orbitals brings, so the crystal may be unstable against one.", "The values with spin–orbit coupling rest on a further run, with no atom moved. All the others leave it out.", "The hull is built from a list of measured and predicted phases of these elements, in the same method. Most of those were relaxed by a learned potential and then loosely by DFT, which in a few left the potential's cell as it was.", "In our tests the cohesive energies of 22 transition metals missed by 0.4 eV per atom on average, and a compound carries its elements' errors in proportion.", "The states at the Fermi level are averaged over about 0.1 eV.", "A label such as Zr1 counts that element's sites, in the structure's order.", "The formation energy is relative to ω-Zr (lower in r²SCAN than its usual form), fcc Ir and fcc Cu.", "Our list of phases has no other structure of this formula, so none was compared."], "structure": {"cell": {"a": 4.609, "c": 22.774}, "sites": [["Zr", "6c", 0, 0, 0.1235], ["Zr", "6c", 0, 0, 0.3741], ["Ir", "3a", 0, 0, 0], ["Cu", "3b", 0, 0, 0.5], ["Cu", "6c", 0, 0, 0.2433]], "relaxed_in": "r²SCAN", "before_relaxation": {"source": "a calculated one from the Alexandria database", "space_group": "R-3m", "cell": {"a": 4.639, "c": 22.892}, "sites": [["Zr", "6c", 0, 0, 0.1236], ["Zr", "6c", 0, 0, 0.3741], ["Ir", "3a", 0, 0, 0], ["Cu", "3b", 0, 0, 0.5], ["Cu", "6c", 0, 0, 0.2441]]}}, "values": {"formation_energy_eV_per_atom": -0.358, "energy_above_hull_meV_per_atom": 45, "cohesive_energy_eV_per_atom": 5.55, "band_gap_eV": 0.0, "states_at_fermi_level_per_eV_per_atom": 0.83, "unenhanced_sommerfeld_coefficient_mJ_per_K2_per_mol_of_atoms": 1.96, "density_g_per_cm3": 8.89, "volume_Å3_per_atom": 17.45, "magnetic_order": "none", "formation_energy_with_spin_orbit_eV_per_atom": -0.36, "band_gap_with_spin_orbit_eV": 0.0, "states_at_fermi_level_with_spin_orbit_per_eV_per_atom": 0.82, "dimensions_of_bonding": 3, "is_polar": false, "nearest_neighbours_Å": {"Zr–Cu": 2.73, "Zr–Ir": 2.81}, "neighbours": {"Zr1": "7 Cu (1 at 2.73, 3 at 2.77 and 3 at 2.84 Å), 1 Ir at 2.81 Å and 6 Zr (3 at 3.26 and 3 at 3.31 Å)", "Zr2": "3 Ir at 2.82 Å, 5 Cu (1 at 2.87, 3 at 2.89 and 1 at 2.98 Å) and 6 Zr (3 at 3.25 and 3 at 3.26 Å)", "Ir": "8 Zr (2 at 2.81 and 6 at 2.82 Å) [cube]", "Cu1": "8 Zr (6 at 2.84 and 2 at 2.87 Å) and 6 Cu at 3.18 Å", "Cu2": "8 Zr at 2.73 to 2.98 Å and 3 Cu at 3.18 Å"}, "shortest_distances_of_other_pairs_Å": {"Ir–Cu": 3.36}, "lowest_mixture_of_other_formulas": [{"formula": "Zr7Cu10", "space_group": "Cmce", "share_of_atoms": 0.607, "formation_energy_eV_per_atom": -0.183, "structure_is_from": "the Materials Project"}, {"formula": "Zr2Ir", "space_group": "Pnma", "share_of_atoms": 0.321, "formation_energy_eV_per_atom": -0.765, "structure_is_from": "Alexandria"}, {"formula": "Zr2IrCu", "space_group": "P2_1/m", "share_of_atoms": 0.071, "formation_energy_eV_per_atom": -0.639, "structure_is_from": "Alexandria"}], "energy_above_that_mixture_meV_per_atom": 45}, "notes_on_the_results": {"notes": ["No lower state came from starting with parallel or opposed spins. The first, coarse run had moments, which died in the relaxation."]}, "run_times": {"relaxation_and_ground_state": ["The learned potential PET-MAD, first guess at the structure, which DFT may not use (8 atoms): 12 s on 4 vCPUs (AMD EPYC).", "r²SCAN single point, 14 runs: from 8 s (8 atoms, 64 k-points, spin-polarised) to 34 s (16 atoms, 128 k-points, spin-polarised, light settings) on 4 vCPUs (AMD EPYC), summing to 4.7 min.", "r²SCAN single point, 2 runs (16 atoms, 128 k-points, spin-polarised, light settings): 15 to 16 s each on 16 vCPUs (AMD EPYC).", "r²SCAN relaxation, 2 runs (8 atoms, 256 k-points, spin-polarised, 6 steps): 15 to 19 s each on 16 vCPUs (AMD EPYC).", "r²SCAN single point with band energies (8 atoms, 392 k-points, bands at 154 k-points): 23 s on 4 vCPUs (AMD EPYC).", "r²SCAN single point with density of states (8 atoms, 196 k-points, 1,568-point k-mesh for the density of states): 19 s on 4 vCPUs (AMD EPYC).", "r²SCAN+SOC single point with density of states (8 atoms, 196 k-points, 1,568-point k-mesh for the density of states): 24 s on 16 vCPUs (Intel Xeon).", "Together these used 46 vCPU-minutes."]}}